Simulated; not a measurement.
{"formula": "MgHg2Cd2Te5", "space_group": "I-4m2", "property": "surface energy and band edges", "of": {"face": "(1 0 0)", "termination": "MgHg2Cd2Te5, with MgHg2Cd2Te5 at 2.30 Å beneath it as cut"}, "method": {"name": "r²SCAN+rVV10 on a slab, with HSE06 for the band edges that are marked so", "program": "dft", "known_error": "In our tests on ten faces, ionisation energies were on average 0.4 eV off in HSE06 and 0.8 in r²SCAN, and up to 1.1 and 1.7 too low (MgO), and seven faces' affinities 0.3 and 0.4 eV off on average, and up to 0.9 and 1.2; the surface energy is untested."}, "notes": ["The cut breaks 2.7 Cd–Te (2.82 to 2.83 Å), 2.7 Hg–Te (2.82 to 2.83 Å) and 1.3 Mg–Te (2.79 Å) bonds per nm², for the two new faces together.", "The slab is bare and stoichiometric. A learned potential (PET-OMat) chose its cut and starting positions, from which r²SCAN+rVV10 relaxed it, with its middle held. A reconstruction may have been missed.", "The remaining notes are on the crystal's structure and ground state.", "The ground state's two gaps alone don't show whether spin–orbit coupling has inverted the bands.", "Without spin–orbit coupling, a narrow gap in r²SCAN+rVV10 of a compound of Sb, Te, Hg or Tl can be too wide as well as too narrow.", "With spin–orbit coupling a gap in r²SCAN+rVV10 is usually too narrow, unless the bands are inverted, so it needn't be nearer the real one than the gap without."], "caution": "Some of these results are doubtful; see the notes after them.", "values": {"surface_energy_J_per_m2": 0.34, "ionisation_energy_eV": 5.34, "electron_affinity_eV": 4.68, "ionisation_energy_hse06_eV": 5.56, "electron_affinity_hse06_eV": 4.51, "gap_at_face_eV": 0.66, "tensile_surface_stress_averaged_over_directions_N_per_m": 0.3, "outer_atoms_move_out_from_slab_middle_A": {"Mg": -0.53, "Te": {"least": 0.17, "greatest": 0.29}, "Hg": -0.62, "Cd": -0.61}}, "structure": {"cell": {"a": 4.606, "c": 32.434}, "sites": [["Mg", "2a", 0, 0, 0], ["Hg", "4e", 0, 0, 0.1997], ["Cd", "4e", 0, 0, 0.401], ["Te", "2c", 0, 0.5, 0.25], ["Te", "4f", 0, 0.5, 0.0484], ["Te", "4f", 0, 0.5, 0.6491]], "relaxed_in": "r²SCAN+rVV10", "starting_structure": "a calculated one, made by putting other elements into a structure from the Materials Project or the Crystallography Open Database and relaxing it with the learned potential PET-OMat", "slab": {"atoms": 80, "thickness_A": 18.4, "surface_cell": {"a": 4.61, "b": 32.43, "gamma": 90.0}}}, "ground_state": {"method": "r²SCAN+rVV10", "program": "dft", "energy_above_hull_meV_per_atom": 4, "magnetic_order": "none"}, "notes_on_the_results": {"notes": ["The values leave out spin–orbit coupling, which takes the crystal's gap from 0.66 to 0.43 eV, and can move both band edges. If it inverts the bands, the real face may have states that cross the gap."]}, "run_times": {"this_property": ["The learned potential PET-OMat, first guess at the structure, which DFT may not use (10 atoms): 8 s on 4 vCPUs (AMD EPYC).", "The learned potential PET-OMat, screening and relaxations of candidate slabs, 4 runs (at most 128 atoms): from 43 s (1 face) to 4.1 min (14 faces) on 16 vCPUs (AMD EPYC), summing to 6.5 min.", "r²SCAN+rVV10 single point, 12 runs: from 31 s (50 atoms, 3 k-points, cell with vacuum) to 4.8 min (50 atoms, 48 k-points, cell with vacuum) on 16 vCPUs, summing to 23 min.", "r²SCAN+rVV10 single point, 7 runs: from 28 s (10 atoms, 150 k-points) to 2.5 min (50 atoms, 7 k-points, cell with vacuum) on 4 vCPUs, summing to 7.6 min.", "r²SCAN+rVV10 relaxation in a fixed cell (20 atoms, 16 k-points, cell with vacuum, 5 steps): 1.7 min on 4 vCPUs (Intel Xeon 6975P-C).", "r²SCAN+rVV10 relaxation in a fixed cell, 4 runs (cell with vacuum): from 56 s (50 atoms, 4 k-points, 5 steps) to 3.4 min (80 atoms, 5 k-points, 5 steps) on 16 vCPUs (AMD EPYC), summing to 8.4 min.", "r²SCAN+rVV10 relaxation in a fixed cell (50 atoms, 5 k-points, cell with vacuum, 4 steps): 6 s on one H100 GPU.", "r²SCAN+rVV10 single point with band energies, 3 runs (cell with vacuum): from 2.8 min (40 atoms, 25 k-points, bands at 13 k-points) to 6.1 min (80 atoms, 7 k-points, bands at 13 k-points) on 16 vCPUs, summing to 13 min.", "r²SCAN+rVV10 single point with band energies, 2 runs (10 atoms, bands at 1 k-point): 13 s (49 k-points) and 18 s (81 k-points) on 4 vCPUs (AMD EPYC).", "HSE06 single point (10 atoms, 49 k-points): 24 s on 16 vCPUs (AMD EPYC).", "HSE06 single point (20 atoms, 9 k-points, cell with vacuum): 7.2 min on 16 vCPUs (AMD EPYC).", "HSE06 single point, 2 runs (50 atoms, cell with vacuum): 2.1 h (4 k-points) and 2.4 h (3 k-points) on 32 vCPUs.", "Together these used 162 vCPU-hours and 6 s of an H100.", "These runs were for 5 cuts of its faces together."]}}